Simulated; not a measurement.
{"formula": "La6Sn2BiTe3", "space_group": "C2/m", "property": "Mössbauer parameters", "of": {"nucleus": "119Sn"}, "method": {"name": "r²SCAN+rVV10", "program": "dft", "known_error": "In our tests its isomer shifts missed 27 measured ones by 0.12 mm/s on average, and its splittings were typically a quarter off, and too large for tin(II)."}, "notes": ["The parameters are for atoms at rest. Velocities are for the γ ray of 23.87 keV. The splitting has the sign of eQVzz, for the excited level's tabulated quadrupole moment Q of −132 mb (Stone, IAEA, INDC(NDS)-0833, 2021).", "The isomer shift is against CaSnO₃ or SnO₂, from the density at the nucleus by a straight line that is fitted to the measured shifts of 27 sites. How well it ranks similar crystals hasn't been tested.", "Spin–orbit coupling is left out, which can move the gradients at and beside Sn, Bi and Te. In our tests it moved some heavy elements' by next to nothing, and Bi's in Bi₂Se₃ by over half."], "values": {"sites": {"Sn": {"isomer_shift_mm_per_s": 1.97, "quadrupole_splitting_mm_per_s": -0.13, "Vzz_1e21_V_per_m2": 1.62, "asymmetry": 0.1, "Vzz_axis": "at 62° to its shortest bond (to La)"}}}, "structure": {"cell": {"a": 20.15, "b": 4.635, "c": 9.244, "beta": 102.98}, "sites": [["La", "4i", 0.1668, 0, 0.0923], ["La", "4i", 0.1694, 0, 0.5772], ["La", "4i", 0.4962, 0, 0.7501], ["Sn", "4i", 0.3337, 0, 0.6675], ["Bi", "2a", 0, 0, 0], ["Te", "2c", 0, 0, 0.5], ["Te", "4i", 0.3349, 0, 0.1664]], "relaxed_in": "r²SCAN+rVV10", "starting_structure": "a calculated one from the Alexandria database"}, "ground_state": {"method": "r²SCAN+rVV10", "program": "dft", "energy_above_hull_meV_per_atom": 7, "magnetic_order": "none"}, "notes_on_the_results": {"notes": ["At Sn, a coarser mesh of k-points changes the quadrupole splitting by 0.02 mm/s.", "By Löwdin's projections, Sn's valence shell holds 1.40 s and 3.26 p electrons, of which the p orbital along the axis of Vzz holds 1.10 electrons, and the two across it 1.08 each on average. These counts move charge from anions to cations, so they compare only between sites with like neighbours, and to about 0.03 electron. In our tests an imbalance of under 0.2 electron followed the gradient poorly. In a few test crystals an s electron was worth about +3.6 mm/s of shift, and a p electron −0.4."]}, "run_times": {"this_property": ["r²SCAN+rVV10 single point with electric field gradients, 2 runs (12 atoms): 26 s (240 k-points) and 42 s (540 k-points) on 16 vCPUs (AMD EPYC).", "r²SCAN+rVV10 single point (12 atoms, 240 k-points): 35 s on 16 vCPUs (AMD EPYC).", "Together these used 27 vCPU-minutes."]}}